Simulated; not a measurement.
{"formula": "BaAl2Se4", "space_group": "Cccm", "property": "spin–orbit splittings at the band edges", "method": {"name": "r²SCAN with spin–orbit coupling", "program": "dft", "known_error": "In our tests on 11 semiconductors with no atom heavier than tellurium, r²SCAN's split-off energies were typically 5% under the measured ones (in Carrier and Wei, arXiv:cond-mat/0403409), while its gaps are usually too narrow, and its spin splittings have had only one test against measurement (Sakano et al., arXiv:1205.3005)."}, "notes": ["The bands, and so the gap, were made self-consistent with spin–orbit coupling, with no atom moved.", "The crystal has an inversion, which with time reversal keeps every level twofold, so no band's spins are split.", "Coordinates of k are in the reciprocal axes of the conventional cell.", "The remaining notes are on the crystal's structure and ground state.", "The gap in r²SCAN+rVV10 is typically 20 to 30% too narrow, by our tests."], "structure": {"cell": {"a": 6.192, "b": 11.353, "c": 11.385}, "sites": [["Ba", "4a", 0, 0, 0.25], ["Al", "8l", 0.0007, 0.2568, 0], ["Se", "8k", 0.25, 0.25, 0.1612], ["Se", "8l", 0.2404, 0.911, 0]], "relaxed_in": "r²SCAN+rVV10", "starting_structure": "a calculated one from the Materials Project"}, "values": {"r²SCAN_gap_without_the_coupling_eV": 3.56, "r²SCAN_gap_with_the_coupling_eV": 3.43, "valence_top_at": "Γ", "conduction_bottom_at": "zone-boundary point k = (0, 1, 0)", "valence_spin_splitting_meV": 0, "valence_spin_splitting_coefficient_α_eV_Å": 0, "conduction_spin_splitting_meV": 0, "conduction_spin_splitting_coefficient_α_eV_Å": 0}, "ground_state": {"method": "r²SCAN+rVV10", "program": "dft", "energy_above_hull_meV_per_atom": 0, "magnetic_order": "none"}, "notes_on_the_results": {"notes": ["Without the coupling, neither edge is a threefold level that lies clear of the other bands, so no split-off energy is given."]}, "run_times": {"this_property": ["r²SCAN single point, 2 runs (14 atoms): 11 s (24 k-points) and 21 s (108 k-points) on 4 vCPUs (AMD EPYC).", "r²SCAN single point with band energies (14 atoms, 24 k-points, bands at 50 k-points): 12 s on 16 vCPUs (AMD EPYC).", "r²SCAN single point with band energies (14 atoms, 24 k-points, bands at 14 k-points): 17 s on 4 vCPUs (AMD EPYC).", "r²SCAN+SOC single point with band energies (14 atoms, 24 k-points, with a search for the band edges over many further k-points): 19 s on 16 vCPUs (AMD EPYC).", "Together these used 12 vCPU-minutes."]}}